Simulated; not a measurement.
{"formula": "SrCu(TeO3)2", "space_group": "C2/c", "property": "electric field gradients and quadrupole couplings", "method": {"name": "r²SCAN+U (U = 3 eV on Cu)", "program": "dft", "known_error": "In our tests on 74 crystals, none a known magnet or with a U, 83 quadrupole couplings lay typically 10% from the measured ones, but small ones can be far off, and in four salts with nearly degenerate d orbitals Fe's Mössbauer splittings were mostly 1.6 to 3 times too large."}, "notes": ["The gradients are for atoms at rest. Vzz is the tensor's principal value of largest size. A coupling is the size of eQVzz/h, for the isotope's tabulated quadrupole moment Q (Stone, IAEA, INDC(NDS)-0833, 2021). A site's number counts its element's sites in the structure's order.", "Spin–orbit coupling is left out, which can move the gradients at and beside Te. In our tests it moved some heavy elements' by next to nothing, and Bi's in Bi₂Se₃ by over half.", "The gradients are those of the magnetic state, whose order, uneven filling of the orbitals or slight distortion can give a site a gradient or an asymmetry that the structure's symmetry forbids. Where it makes a site's atoms differ, the largest is given. An NQR line leaves out the hyperfine field of that order, which would split it.", "The remaining notes are on the crystal's structure and ground state.", "In our tests on ten oxides and oxychlorides of divalent Cu, the gap in r²SCAN with a U missed measured ones by 0.4 eV on average, and was from 1.0 too narrow to 0.4 too wide.", "r²SCAN+U can choose the wrong magnetic order, or give one to a crystal that really has none."], "caution": "The crystal's structure or ground state is in some doubt; see the notes after the results.", "structure": {"cell": {"a": 8.222, "b": 5.342, "c": 15.091, "beta": 89.93}, "sites": [["Sr", "4e", 0, 0.0616, 0.25], ["Cu", "4a", 0, 0, 0], ["Te", "8f", 0.1545, 0.5027, 0.0895], ["O", "8f", 0.0465, 0.1899, 0.6061], ["O", "8f", 0.0314, 0.2924, 0.4228], ["O", "8f", 0.1992, 0.4287, 0.2056]], "relaxed_in": "r²SCAN+U (U = 3 eV on Cu)", "starting_structure": "a calculated one from the Open Quantum Materials Database"}, "values": {"sites": {"Sr": {"Vzz_1e21_V_per_m2": -2.57, "asymmetry": 0.23, "isotope": "87Sr", "quadrupole_coupling_size_MHz": 18.9, "highest_NQR_line_MHz": 3.14}, "Cu": {"Vzz_1e21_V_per_m2": -7.67, "asymmetry": 0.09, "Vzz_axis": "at 88° to its shortest bond (to O)", "isotope": "63Cu", "quadrupole_coupling_size_MHz": 40.8, "highest_NQR_line_MHz": 20.4}, "Te": {"Vzz_1e21_V_per_m2": -44.3, "asymmetry": 0.24}, "O1": {"Vzz_1e21_V_per_m2": 10.1, "asymmetry": 0.52, "isotope": "17O", "quadrupole_coupling_size_MHz": 6.22, "highest_NQR_line_MHz": 1.78}, "O2": {"Vzz_1e21_V_per_m2": 9.47, "asymmetry": 0.64, "isotope": "17O", "quadrupole_coupling_size_MHz": 5.86, "highest_NQR_line_MHz": 1.65}, "O3": {"Vzz_1e21_V_per_m2": 11.1, "asymmetry": 0.19, "isotope": "17O", "quadrupole_coupling_size_MHz": 6.88, "highest_NQR_line_MHz": 2.05}}}, "ground_state": {"method": "r²SCAN+U", "program": "dft", "energy_above_hull_meV_per_atom": 50, "magnetic_order": "antiferromagnetic"}, "notes_on_the_results": {"notes": ["Among the atoms of Cu, Vzz lies along 2 different directions.", "By Löwdin's projections, Cu's d orbitals hold 9.29 electrons, and dxy + dx²−y² − (dxz + dyz)/2 − dz² is −0.60, with z along the axis of Vzz. These counts move charge from anions to cations, so they compare only between sites with like neighbours, and to about 0.03 electron. A positive imbalance makes Vzz more positive, but uneven p orbitals, which aren't counted, often outweigh it.", "The remaining notes are on the crystal's structure and ground state.", "The crystal lies 50 meV per atom above another structure of this formula, in space group P4_132.", "The electrons with a U may settle in several states, and this is the lowest that a search found in this cell."]}, "run_times": {"this_property": ["r²SCAN+U single point with electric field gradients (40 atoms, 64 k-points, spin-polarised): 68 s on 16 vCPUs (AMD EPYC).", "r²SCAN+U single point (40 atoms, 64 k-points, spin-polarised): 89 s on 16 vCPUs (AMD EPYC).", "Together these used 42 vCPU-minutes."]}}